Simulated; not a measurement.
{"formula": "KAuH2F8", "space_group": "C2/m", "property": "band gap", "method": {"name": "HSE06, without phonons or spin–orbit coupling, but for the values that name the coupling", "program": "dft", "known_error": "In our one test on a compound with trivalent Cu, Ag or Au, the mixed-valent AgO, HSE06's gap was a few tenths of an eV narrower than the measured one, though it often overstates other metals' gaps between d levels."}, "notes": ["If this gap lies between the filled and the empty d levels of Au, excitations within that shell can absorb light far below it.", "The change that spin–orbit coupling makes to the gap is from HSE06 made self-consistent with it.", "Coordinates of k are in the reciprocal axes of the conventional cell."], "values": {"band_gap_eV": 4.38, "gap_type": "direct", "valence_top_at": "zone-boundary point k = (1, 0, 0)", "conduction_bottom_at": "zone-boundary point k = (1, 0, 0)", "least_direct_gap_eV": 4.38, "band_gap_with_spin_orbit_eV": 4.37, "least_direct_gap_with_spin_orbit_eV": 4.37}, "structure": {"cell": {"a": 8.441, "b": 5.465, "c": 7.607, "beta": 99.64}, "sites": [["K", "2a", 0, 0, 0], ["Au", "2c", 0, 0, 0.5], ["H", "4i", 0.3014, 0, 0.7703], ["F", "4i", 0.2297, 0, 0.5498], ["F", "4i", 0.3127, 0, 0.8963], ["F", "8j", 0.002, 0.2383, 0.684]], "relaxed_in": "r²SCAN", "starting_structure": "a calculated one from the Alexandria database"}, "ground_state": {"method": "r²SCAN", "program": "dft", "energy_above_hull_meV_per_atom": 29, "band_gap_eV": 2.73, "band_gap_with_spin_orbit_eV": 2.72, "magnetic_order": "none"}, "notes_on_the_results": {"notes": ["The valence bands are as high at the zone-boundary point k = (1, 0, −0.5), to within 0.01 eV.", "In hindsight, the test on AgO probably shows no error of HSE06's.", "The remaining notes are on the crystal's structure and ground state.", "The crystal's relaxation began in space group P-1 with 12 atoms in the primitive cell, and ended within 0.03 Å of the higher symmetry of space group C2/m."]}, "run_times": {"this_property": ["HSE06 single point with band energies (12 atoms, 60 k-points, bands at 8 k-points): 20 s on 16 vCPUs (Intel Xeon).", "HSE06 single point (12 atoms, 24 k-points): 9 s on 16 vCPUs (Intel Xeon).", "HSE06+SOC single point (12 atoms, 24 k-points): 71 s on 16 vCPUs (Intel Xeon).", "Together these used 27 vCPU-minutes."]}}